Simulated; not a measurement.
{"formula": "PbCO3", "space_group": "Pnma", "property": "point defect", "of": {"defect": "O vacancy", "site": ["O", "8d", 0.0906, 0.0351, 0.8155]}, "method": {"name": "HSE06 supercell at one k-point, with the atoms held where r²SCAN left them after a search in PBEsol, and corrected for its size", "program": "VASP 6.6.1, with our DFT code for the band gap and the permittivities, and pydefect 0.10.1 for the correction", "known_error": "Seven anion vacancies' levels were 0.5 eV from measured ones on average."}, "notes": ["In such a compound of Pb, HSE06's gap may be too wide as well as too narrow, and the levels' depths err with it.", "The remaining notes are on the crystal's structure and ground state.", "The gap in r²SCAN is typically 20 to 30% too narrow, by our tests.", "With spin–orbit coupling a gap in r²SCAN is usually too narrow, so it needn't be nearer the real one than the gap without."], "caution": "Some of these results are doubtful; see the notes after them.", "values": {"host_band_gap_eV": 4.63, "stable_charges": [2, 0], "further_charges_may_be_stable": true, "transition_levels": [{"charges": "+2/0", "above_valence_band_eV": 2.71, "below_conduction_band_eV": 1.92}]}, "structure": {"cell": {"a": 6.094, "b": 5.189, "c": 8.529}, "sites": [["Pb", "4c", 0.2459, 0.25, 0.0831], ["C", "4c", 0.0886, 0.25, 0.7397], ["O", "4c", 0.097, 0.25, 0.5888], ["O", "8d", 0.0906, 0.0351, 0.8155]], "relaxed_in": "r²SCAN", "starting_structure": "a calculated one from the Materials Project"}, "ground_state": {"method": "r²SCAN", "program": "our DFT code", "energy_above_hull_meV_per_atom": 0, "magnetic_order": "none"}, "notes_on_the_results": {"notes": ["Charges from +2 to 0 were calculated, in a supercell of 80 atoms whose images lie 10.5 Å apart. There, at one mean-value k-point, away from Γ, VASP relaxed six defect structures with PBEsol, and then, with r²SCAN, the best at each charge that the defect held. A relaxation stops, often at its first step in the second functional, once it is predicted to gain under 4 meV more in the first or 8 meV in the second, and that gain is counted. One that runs out of steps may have up to 50 meV left. The size correction (after Kumagai and Oba) uses a static permittivity of 20 to 34 by axis. Of two sites it is on the one that is lowest at a charge of +2, by 0.15 eV in PBEsol. Its other charges were started only there, and on another site its levels may differ.", "VASP then ran HSE06 on three of the defect's structures and on the perfect cell, with the atoms held. Those are the states that were stable in r²SCAN or might become so, and the hybrid hasn't tested any other charge. The valence-band top is the perfect cell's highest level, moved by r²SCAN's step from its k-point to the true top, and the gap of 4.6 eV is HSE06's by our DFT code. These values leave out spin–orbit coupling, which narrows the ground state's gap by 0.27 eV.", "As the Fermi level rises through the gap, the defect's charge goes from +2 to 0. (+2/0) lies 2.71 eV above the valence-band top and 1.92 eV below the conduction-band bottom. It takes more than one electron at once (negative U), and there the charge +1 lies 0.17 eV higher. No negative state was found to be stable in the gap.", "Counting from the valence-band top, the study from r²SCAN's energies, in the same gap, has (+2/0) at 2.55 eV.", "At a charge of +2, its nearest C (at first 1.29 Å away) moves about 0.5 Å outwards. At a charge of 0, its nearest C (at first 1.29 Å away) moves about 0.25 Å inwards.", "No run was made at a negative charge, since the search stops where PBEsol shows no level of the defect's own for more electrons, so such a state isn't ruled out.", "The remaining notes are on the crystal's structure and ground state.", "The crystal's relaxation began in space group P2_1/c with 20 atoms in the primitive cell, and ended within 0.03 Å of the higher symmetry of space group Pnma."]}, "run_times": {"this_property": ["Our DFT code, r²SCAN single point, 2 runs (20 atoms): 13 s (36 k-points) and 24 s (144 k-points) on 4 vCPUs (AMD EPYC).", "Our DFT code, HSE06 single point with band energies (20 atoms, 24 k-points, bands at 1 k-point): 44 s on 16 vCPUs (AMD EPYC).", "Our DFT code, r²SCAN single point with band energies (20 atoms, 90 k-points, bands at 4 k-points): 19 s on 4 vCPUs (AMD EPYC).", "Our DFT code, r²SCAN DFPT Γ-point phonons, permittivity and Born charges with their ground state (20 atoms, 36 k-points, further k-points of its own for the field's response): 36 s on 16 vCPUs (AMD EPYC).", "pydefect, finite-size charge corrections, 9 runs: 2 to 3 s each on 4 vCPUs, summing to 19 s.", "Its runs, timed or not, include those on the perfect crystal, and the semilocal search for the defect's structures."]}}